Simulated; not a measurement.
{"formula": "Tl2CrZr2Se6", "space_group": "C2/m", "property": "refractive index and optical absorption", "method": {"name": "r²SCAN+rVV10 by independent particles, moved to HSE06's gap, without excitons, local fields, phonons or spin–orbit coupling", "program": "dft", "known_error": "We have no test on magnets, and in our tests on 54 other crystals with direct gaps over 1.2 eV, it missed the refractive index measured below the gap by 3% on average."}, "notes": ["HSE06 can open a false gap in a magnetic chalcogenide, pnictide or intermetallic compound of V, Cr, Fe, Co or Ni that is really a metal, or make a real gap far too wide: in one of our tests three times the measured one.", "The onsets share the error of HSE06's gap. In our tests on 44 magnetic insulators of 3d metals, HSE06 missed the measured gap, mostly an edge of absorption, by 0.7 eV on average, and was usually too wide.", "The remaining notes are on the crystal's structure and ground state.", "r²SCAN+rVV10 can choose the wrong magnetic order, or give one to a crystal that really has none."], "caution": "Some of these results are doubtful; see the notes after them.", "structure": {"cell": {"a": 6.609, "b": 11.465, "c": 8.077, "beta": 105.85}, "sites": [["Tl", "4g", 0, 0.1669, 0], ["Cr", "2c", 0, 0, 0.5], ["Zr", "4h", 0, 0.3283, 0.5], ["Se", "4i", 0.2603, 0, 0.311], ["Se", "8j", 0.2384, 0.1633, 0.7006]], "relaxed_in": "r²SCAN+rVV10", "starting_structure": "a calculated one from the Alexandria database"}, "values": {"refractive_index_at_long_wavelengths": 3.46, "electronic_permittivity": 12.0, "refractive_index_at_589_nm": 3.05, "refractive_index_at_589_nm_by_polarisation": {"at 8° from a": 2.75, "along b": 3.18, "nearly perpendicular to the ab plane": 3.19}, "birefringence_at_long_wavelengths": 0.788, "birefringence_at_589_nm": 0.441, "abbe_number": null, "onset_of_direct_absorption_at_1_per_μm_eV": 0.97, "onset_above_band_gap_eV": 0.21, "onset_of_direct_absorption_at_10_per_μm_eV": 1.05, "direct_absorption_at_589_nm_per_μm": 3.6, "efficiency_of_an_ideal_solar_cell_0.5_μm_thick_by_direct_absorption_percent": 21.8}, "ground_state": {"method": "r²SCAN+rVV10", "program": "dft", "energy_above_hull_meV_per_atom": 26, "magnetic_order": "antiferromagnetic"}, "notes_on_the_results": {"notes": ["Every transition is moved up by 0.74 eV, which makes the least direct gap 0.96 eV, as in HSE06. The band gap in HSE06 is 0.76 eV, and without phonons nothing is absorbed between the two.", "The transition across r²SCAN+rVV10's least direct gap is forbidden or nearly so: its Kane energy 2|p|²/m is under 0.01 eV. The first transition at that point whose mean Kane energy is 1 eV or more lies 2.19 eV higher. But absorption is strong just above that gap, so the transition across the least direct gap doesn't describe the edge.", "Some polarisation reaches 1 per μm at 0.96 eV, and at 1.08 eV all of them do, a spread of 0.12 eV. The first polarisation lies along b and the last nearly perpendicular to the ab plane, 90° apart.", "Up to 8 eV, the mean ε₂, smoothed by 0.1 eV, has peaks of 11 at 1.3 eV, 9.4 at 3.5 eV and 11 at 5.7 eV.", "Light of 589 nm lies above the direct gap, so the index there is the real part of a complex one, which we haven't tested and which can change fast with the wavelength. The mean index rises by 0.7809 from 656 to 486 nm, for an Abbe number of 2.6, which doesn't count, since the crystal absorbs at or near those wavelengths.", "Sunlight (AM1.5G) offers 57.0 mA/cm² above the band gap of 0.76 eV, of which a film 500 nm thick on a mirror, with no reflection at its front, absorbs 49.7 by direct transitions. With only the radiative loss of a perfect absorber with that gap, a film's efficiency would be 21.8%. That is as uncertain as the absorption near the edge.", "The shift exceeds the gap that it corrects, so the strength of the absorption near the edge is uncertain. Where that absorption is strong, the index is uncertain too, even at long wavelengths. In a magnet one shift for all transitions is crude, and those within an ion's own shell, which colour many such crystals, are missing. If p, d or f levels of Tl form a band edge, spin–orbit coupling mixes them, which can brighten a weak or forbidden transition, though not one that parity forbids, and can shrink the spread between polarisations.", "The remaining notes are on the crystal's structure and ground state.", "The ground state's band edges weren't searched for again with spin–orbit coupling, so its gap with that may be too wide.", "Calculated moments can open a gap as narrow as this crystal's in one that is really a metal, as r²SCAN's do in TaSe₂, though a real gap may also be wider."]}, "run_times": {"this_property": ["HSE06 single point with band energies, 3 runs (22 atoms, 18 k-points, spin-polarised): from 50 s to 80 s (both of those: bands at 7 k-points) on 32 vCPUs (Intel Xeon), summing to 3.4 min.", "PBEsol+U single point, 2 runs (22 atoms, 9 k-points, spin-polarised): 11 to 13 s each on 4 vCPUs (Intel Xeon).", "PBEsol+U search for the lowest filling of the orbitals (22 atoms, 9 k-points, spin-polarised, light settings): 2.8 min on 4 vCPUs (Intel Xeon).", "r²SCAN+rVV10 single point with independent-particle optics (22 atoms, 192 k-points, 296 bands, k·p interpolation between the k-points, spin-polarised): 9.2 min on 16 vCPUs (Intel Xeon).", "r²SCAN+rVV10 single point with independent-particle optics (22 atoms, 192 k-points, 1 k-point for the optics, 58 empty bands, spin-polarised): 2.2 min on 16 vCPUs (Intel Xeon).", "Together these used 5.0 vCPU-hours."]}}